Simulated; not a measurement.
{"material": "A free film of tetragonal (P4₂/nmc) ZrO2 with (101) faces, 5 layers of cations thick, at -1.5% biaxial strain, bare", "series": ["A free film of tetragonal (P4₂/nmc) ZrO2 with (101) faces, 5 layers of cations thick, bare. What changes is the strain.", "A free film of a compound in the phase tetragonal (P4₂/nmc) with (101) faces, 5 layers of cations thick, at -1.5% biaxial strain, bare. What changes is the compound.", "A free film of ZrO2 with faces that come from the fluorite cube's {111}, 5 layers of cations thick, at -1.5% biaxial strain, bare. What changes is the phase and its face."], "method": "Plane-wave PAW DFT in VASP 6.6.1, with static nuclei and a 600 eV cutoff, on a neutral periodic film of Zr20O40 with 14 Å of vacuum and a dipole correction. It was cut from the crystal's r²SCAN+rVV10 structure (indexed on a cell of 3.595, 3.595 and 5.204 Å at 90.0°, 90.0° and 90.0°), with a face of 7.082 × 7.166 Å at 60.4°. Energies are on a 1×2 k-mesh that is shifted off Γ. Levels are on a 2×2 one with Γ, which can miss a band's edge, and so are HSE06's energies, as differences from r²SCAN+rVV10's. One-shot HSE06 is HSE06's energy and levels on r²SCAN+rVV10's orbitals, without self-consistency. There is no vibrational energy, substrate or electrode. The learned potential PET-MAD, with an electrostatic term of ours, relaxed 250 arrangements of a face on 1 cut between the layers of cations, with the inside held, and then 10 whole films. It also relaxed 8 starts made from the forms that like films take at another thickness or strain, in a smaller cell or in a like compound. With steps from PET-MAD, r²SCAN+rVV10 relaxed 1 structure. No larger cell was searched, and no other phase unless this film or a like one fell into it. Every atom was free, with no symmetry. The other functionals' values are single points on that structure and on its crystal's. By our own marks, a film keeps its phase if at most a twentieth of its middle layers' bonds break, as few are new, and as vectors they lie within 0.3 Å of the crystal's on average, and keep 40% of the differences between their lengths. A bond that moves by over 1.2 Å counts as broken.", "known_errors": ["r²SCAN+rVV10's bare surface energies, as means over Wulff shapes, against 17 measured on oxides, nearly all by calorimetry on powders: 28% off on average (our mark is 25%), and 7 are too large in size; the changes between them are 79% off (mark 50%), and 37 of 49 go the right way. This missed our marks. The measurements disagree too: monoclinic ZrO2 has 3.45 J/m² by its heat of solution (Radha et al., 2009), and 1.93 by that of adsorbing water (Drazin and Castro, 2015).", "r²SCAN+rVV10's shifts of the outer atoms, against 18 from diffraction on TiO2, Al2O3, MgO and ZnO: 64% off on average (our mark is 40%), and 12 are too large in size; 16 of 18 have the right sign. This missed our marks.", "The crystals' ionisation energies in HSE06, one-shot or self-consistent, against 9 from photoemission on oxides and GaN: 7% off on average (our mark is 10%), and 3 are too large in size; the changes between them are 71% off (mark 50%), and 24 of 27 go the right way. This missed our marks.", "A search with twice the effort, from another seed, found a lower form, by over 0.02 J/m², in 0 of 40 bare films that keep their phase. The largest gain was 0.00 J/m², or 0% of their mean surface energy.", "The records give the forms so found, but a film with no such start may have missed as much.", "In PBEsol, Quantum ESPRESSO's energies for each area differ from VASP's by 1.1% on average, in 82 of our bare films.", "On average over the 319 of our bare ZrO2 films that had both, one-shot HSE06 differs from self-consistent HSE06 by 0.2% in the energy for each area, +0.05 eV (+0.6%) in the ionisation energy and +0.12 eV (+2.4%) in the gap."], "thickness_at_the_crystal's_density_nm": 1.51, "r²SCAN+rVV10_phase": "Of the 64 bonds that its middle has as cut, it has broken 0, and it has made 0 new. As vectors they lie 0.06 Å from the crystal's, and have 81% of the differences between their lengths. The coordination there is 7.0. So it keeps its phase.", "energies": {"about": "The film's energy over that of its crystal under the same strain, for the area of its two faces, so it's their mean.", "surface_energy_J_per_m2": {"r²SCAN+rVV10": 1.358, "r²SCAN": 1.141, "PBEsol": 1.085, "LDA": 1.283, "one-shot HSE06": 1.051, "spread_as_percent_of_the_main_value": 23}, "the_compound's_usual_phase": "monoclinic (P2₁/c)", "the_film's_energy_over_that_phase's_crystal_meV_per_cation": {"r²SCAN+rVV10": 444.6, "r²SCAN": 405.7, "PBEsol": 382.7, "LDA": 405.9, "one-shot HSE06": 392.4}, "its_own_crystal's_part_of_that_meV_per_cation": {"r²SCAN+rVV10": 70.7, "r²SCAN": 91.4, "PBEsol": 83.9, "LDA": 52.5, "one-shot HSE06": 103.1}}, "r²SCAN+rVV10_stress": {"about": "The film's stress beyond its crystal's, as the mean of its two faces. It's positive where a face would shrink, and x is along the cell's first axis.", "surface_stress_N_per_m": {"xx": 4.91, "yy": 4.12, "xy": -0.03}, "the_crystal's_own_GPa": {"xx": -3.82, "yy": -2.03, "xy": 0.0}}, "levels_eV": {"the_top's_vacuum_over_the_bottom's": {"r²SCAN+rVV10": 0.0, "r²SCAN": 0.0, "PBEsol": 0.0, "LDA": 0.0}, "about_the_edges": "Against the vacuum beside each face. The film's own edges are its last filled and first empty levels, wherever in the film they lie. The crystal's edges are those of the bulk, placed by the mean potential at the middle layers' cations, so they leave out surface states and confinement.", "the_film's_own_edges": {"r²SCAN+rVV10": {"top": {"ionisation_energy": 7.29, "electron_affinity": 3.02}, "bottom": {"ionisation_energy": 7.29, "electron_affinity": 3.02}, "gap": 4.28}, "one-shot HSE06": {"top": {"ionisation_energy": 8.03, "electron_affinity": 2.53}, "bottom": {"ionisation_energy": 8.03, "electron_affinity": 2.53}, "gap": 5.5}}, "the_crystal's_edges": {"r²SCAN+rVV10": {"top": {"ionisation_energy": 7.68, "electron_affinity": 3.09}, "bottom": {"ionisation_energy": 7.68, "electron_affinity": 3.09}, "gap": 4.59}, "one-shot HSE06": {"top": {"ionisation_energy": 8.38, "electron_affinity": 2.61}, "bottom": {"ionisation_energy": 8.38, "electron_affinity": 2.61}, "gap": 5.78}}}, "r²SCAN+rVV10_structure": {"about": "Coordinations are Hoppe's effective ones, with their weighted bond lengths. An anion's charge is Bader's, with its hydrogens'. A face's anions are those down to 1.2 Å under its outer layer of cations.", "space_group_within_0.05_A": "P2_1/m", "its_cut_leaves_two_like_faces": true, "the_crystal": {"coordination": 6.7, "bond_A": 2.15, "bader_charge_e": 2.69, "anions": ["8 O on 4 cations at 2.22 Å, -1.34 e"]}, "layers_of_cations_from_the_top": {"coordination": [6.3, 7.1, 7.0, 7.1, 6.3], "bond_A": [2.166, 2.163, 2.162, 2.163, 2.166], "bader_charge_e": [2.67, 2.7, 2.69, 2.7, 2.67]}, "spacings_between_them_A": [2.949, 2.999, 2.999, 2.95], "their_changes_from_the_crystal's_percent": [-2.6, -0.9, -0.9, -2.6], "each_face's_anions_and_any_foreign_ones_inside": {"top": ["4 O on 3 cations at 2.21 Å, -1.34 e", "4 O on 4 cations at 2.20 Å, -1.34 e"], "bottom": ["4 O on 3 cations at 2.21 Å, -1.34 e", "4 O on 4 cations at 2.20 Å, -1.34 e"]}, "cell_A": [[7.082, 0.0, 0.0], [3.541, 6.23, 0.0], [0.0, 0.0, 27.7]], "fractional_positions": {"O": "0.2799 0.9430 0.7467; 0.7799 0.9430 0.7467; 0.8012 0.3985 0.7407; 0.3012 0.3985 0.7407; 0.4434 0.6136 0.6912; 0.9434 0.6136 0.6912; 0.4706 0.0607 0.6831; 0.9705 0.0607 0.6831; 0.1117 0.2779 0.6400; 0.6117 0.2779 0.6400; 0.1384 0.7237 0.6319; 0.6384 0.7237 0.6319; 0.7794 0.9421 0.5855; 0.2794 0.9421 0.5855; 0.8071 0.3871 0.5764; 0.3070 0.3871 0.5764; 0.4465 0.6081 0.5322; 0.9464 0.6081 0.5322; 0.4760 0.0490 0.5225; 0.9759 0.0491 0.5225; 0.1152 0.2706 0.4775; 0.6152 0.2706 0.4775; 0.1448 0.7115 0.4678; 0.6448 0.7116 0.4678; 0.7843 0.9325 0.4236; 0.2842 0.9325 0.4236; 0.8117 0.3775 0.4145; 0.3117 0.3775 0.4145; 0.4525 0.5959 0.3681; 0.9525 0.5959 0.3681; 0.4798 0.0417 0.3600; 0.9798 0.0417 0.3600; 0.1212 0.2590 0.3169; 0.6211 0.2590 0.3169; 0.1474 0.7060 0.3088; 0.6473 0.7060 0.3088; 0.7900 0.9211 0.2593; 0.2900 0.9211 0.2593; 0.8126 0.3765 0.2533; 0.3126 0.3765 0.2533", "Zr": "0.6271 0.2470 0.7161; 0.1271 0.2470 0.7161; 0.6205 0.7580 0.7134; 0.1205 0.7579 0.7134; 0.9599 0.5807 0.6084; 0.4599 0.5807 0.6084; 0.9585 0.0839 0.6081; 0.4585 0.0839 0.6081; 0.2951 0.4109 0.5005; 0.7951 0.4109 0.5005; 0.2961 0.9088 0.4995; 0.7961 0.9088 0.4995; 0.6326 0.2357 0.3919; 0.1326 0.2357 0.3919; 0.6310 0.7389 0.3916; 0.1309 0.7389 0.3916; 0.4693 0.5616 0.2866; 0.9693 0.5616 0.2866; 0.4644 0.0725 0.2839; 0.9644 0.0725 0.2839"}}, "run_times": ["a crystal's r²SCAN+rVV10 relaxation in VASP, with steps from PET-MAD, 2 runs (12 atoms): 274 to 305 s each on 16 vCPUs (AMD EPYC).", "a crystal's r²SCAN+rVV10 relaxation in VASP, with steps from PET-MAD (12 atoms): 1,253 s on 8 vCPUs (Intel Xeon).", "a search of the faces with the learned potential PET-MAD, 2 runs (60 atoms): 244 to 409 s each on 16 vCPUs (AMD EPYC).", "a film's r²SCAN+rVV10 relaxation in VASP, with steps from PET-MAD (60 atoms): 939 s on 16 vCPUs (AMD EPYC).", "relaxations with the learned potential PET-MAD, 2 runs (60 atoms): 92 to 115 s each on 8 vCPUs (AMD EPYC, Intel Xeon).", "a film's single points in VASP, in r²SCAN+rVV10, r²SCAN, PBEsol and the LDA, with Bader's charges by critic2 (60 atoms): 952 s on 16 vCPUs (Intel Xeon).", "a film's one-shot HSE06 single point in VASP, after one in r²SCAN+rVV10 (60 atoms): 1,327 s on 16 vCPUs (AMD EPYC).", "a crystal's single points in VASP, in r²SCAN+rVV10, r²SCAN, PBEsol and the LDA, with Bader's charges by critic2, 2 runs (12 atoms): 263 to 270 s each on 8 vCPUs (AMD EPYC).", "a crystal's one-shot HSE06 single point in VASP, after one in r²SCAN+rVV10, 4 runs (12 atoms): 183 to 312 s each on 8 vCPUs (AMD EPYC).", "a crystal's single points in VASP, in r²SCAN+rVV10, r²SCAN, PBEsol and the LDA, with Bader's charges by critic2, 2 runs (12 atoms): 155 to 179 s each on 16 vCPUs (AMD EPYC)."]}